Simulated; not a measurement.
{"formula": "Ba2CaZn", "space_group": "P4/mmm", "property": "relaxed structure and formation energy", "method": {"name": "r²SCAN", "program": "dft", "known_error": "On alloys and other crystals with few anions or none in our tests, it missed measured formation enthalpies by 0.05 eV per atom and volumes by 1.5% on average. Its competing phases and elements may have used any of our builds. Put on one zero, their energies agreed within 0.13 meV per atom in nine of ten, but about one magnetic run in fifty ended in another state."}, "notes": ["A learned potential took the relaxation's first steps, and DFT finished it. No distortion of lower symmetry was looked for, except any that an order of spins or orbitals brings, so the crystal may be unstable against one.", "The hull is built from a list of measured and predicted phases of these elements, in the same method. Most of those were relaxed by a learned potential and then loosely by DFT, which in a few left the potential's cell as it was.", "The states at the Fermi level are averaged over about 0.1 eV.", "The formation energy is relative to bcc Ba, fcc Ca and hcp Zn.", "Our list of phases has no other structure of this formula, so none was compared."], "caution": "Some of these results are doubtful; see the notes after them.", "structure": {"cell": {"a": 4.124, "c": 10.277}, "sites": [["Ba", "2g", 0, 0, 0.3132], ["Ca", "1c", 0.5, 0.5, 0], ["Zn", "1d", 0.5, 0.5, 0.5]], "relaxed_in": "r²SCAN", "before_relaxation": {"source": "a calculated one from the Alexandria database", "space_group": "P4/mmm", "cell": {"a": 4.151, "c": 10.044}, "sites": [["Ba", "2g", 0, 0, 0.306], ["Ca", "1c", 0.5, 0.5, 0], ["Zn", "1d", 0.5, 0.5, 0.5]]}}, "values": {"formation_energy_eV_per_atom": -0.092, "energy_above_hull_meV_per_atom": 34, "cohesive_energy_eV_per_atom": 2.0, "band_gap_eV": 0.0, "states_at_fermi_level_per_eV_per_atom": 1.08, "unenhanced_sommerfeld_coefficient_mJ_per_K2_per_mol_of_atoms": 2.54, "density_g_per_cm3": 3.61, "volume_Å3_per_atom": 43.7, "magnetic_order": "ferromagnetic", "kind_of_order_is_decided_in_this_method": false, "net_moment_μB_per_formula_unit": 0.12, "dimensions_of_bonding": 3, "is_polar": false, "nearest_neighbours_Å": {"Ba–Zn": 3.49, "Ca–Ca": 4.12}, "neighbours": {"Ba": "4 Zn at 3.49 Å, 5 Ba (1 at 3.84 and 4 at 4.12 Å) and 4 Ca at 4.34 Å", "Ca": "4 Ca at 4.12 Å and 8 Ba at 4.34 Å [cuboctahedron]", "Zn": "8 Ba at 3.49 Å [cube]"}, "lowest_mixture_of_other_formulas": [{"formula": "CaZn", "space_group": "Pnma", "share_of_atoms": 0.5, "formation_energy_eV_per_atom": -0.252, "structure_is_by_analogy": true}, {"formula": "Ba", "share_of_atoms": 0.5}], "energy_above_that_mixture_meV_per_atom": 34}, "notes_on_the_results": {"notes": ["The relaxed crystal is itself among the listed phases, one from Alexandria.", "The magnetic order is undecided, since the lowest states are too close to rank with confidence. DFT often gives a metal weak moments that the real one lacks, so this one's may not be real."]}, "run_times": {"relaxation_and_ground_state": ["The learned potential PET-MAD, first guess at the structure, which DFT may not use (4 atoms): 14 s on 4 vCPUs (AMD EPYC).", "r²SCAN single point, 9 runs: from 6 s (4 atoms, 196 k-points, light settings) to 37 s (8 atoms, 98 k-points, spin-polarised, light settings) on 4 vCPUs (AMD EPYC), summing to 2.4 min.", "r²SCAN relaxation (4 atoms, 256 k-points, 5 steps): 15 s on 4 vCPUs (AMD EPYC).", "r²SCAN relaxation, 3 runs (4 atoms, 1,280 k-points, 4 steps): from 12 s to 41 s (spin-polarised) on 16 vCPUs (AMD EPYC), summing to 89 s.", "r²SCAN single point with band energies (4 atoms, 1,280 k-points, bands at 126 k-points, spin-polarised): 26 s on 16 vCPUs (AMD EPYC).", "Together these used 42 vCPU-minutes."]}}